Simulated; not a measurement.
{"formula": "ErMoO4Br", "space_group": "P-1", "property": "infrared spectrum", "method": {"name": "r²SCAN, from the harmonic vibrations at Γ and the Born charges", "program": "our DFT code", "known_error": "In our tests of r²SCAN on 200 measured infrared and Raman lines of 41 crystals, half of the frequencies were within 1.6% and nine in ten within 7%, soft ones worst, but no intensity was compared with a measurement; none of those tests used our PAW files with 4f in the core."}, "notes": ["By symmetry, the optical modes are 42Ag, seen in Raman spectra alone; and 39Au, seen in infrared spectra alone.", "Only a few kinds of bond are examined in naming a mode's motion, so it may also stretch others.", "The lines are at their harmonic, transverse frequencies. Stability away from Γ wasn't calculated. Intensities are areas, averaged over directions and for a mole of the formula as it's written. A relative one has the largest as 100, and is null where symmetry forbids the line. Only the main shares of the kinetic energy are given.", "The remaining notes are on the crystal's structure and ground state.", "Er is calculated as trivalent, with its 4f electrons held in the core, so their moment and levels are left out. Its PAW file is pslibrary's, regenerated with an added f projector that was set by agreement with VASP.", "The gap in r²SCAN is usually too narrow, but the 4f levels that are left out, above all Pr's and Tb's, can really lie inside a wide gap, and make the real one narrower still."], "caution": "Some of these results are doubtful; see the notes after them.", "structure": {"cell": {"a": 6.906, "b": 7.174, "c": 10.743, "alpha": 102.63, "beta": 107.96, "gamma": 95.22}, "sites": [["Er", "2i", 0.1217, 0.3353, 0.2341], ["Er", "2i", 0.1668, 0.0998, 0.7314], ["Mo", "2i", 0.2251, 0.817, 0.1335], ["Mo", "2i", 0.2713, 0.5849, 0.6264], ["O", "2i", 0.0898, 0.0095, 0.1841], ["O", "2i", 0.1483, 0.6289, 0.1988], ["O", "2i", 0.1562, 0.7781, 0.703], ["O", "2i", 0.1544, 0.7364, 0.9576], ["O", "2i", 0.1668, 0.5033, 0.4483], ["O", "2i", 0.2288, 0.393, 0.697], ["O", "2i", 0.463, 0.3458, 0.3318], ["O", "2i", 0.5071, 0.1088, 0.796], ["Br", "2i", 0.2363, -0.0072, 0.478], ["Br", "2i", 0.314, 0.2801, 0.0169]], "relaxed_in": "r²SCAN", "starting_structure": "a calculated one from the Materials Project"}, "values": {"infrared_active_lines": 39, "strongest_line_cm-1": 728, "its_intensity_km_per_mol": 1423, "total_intensity_km_per_mol": 5602, "highest_polar_longitudinal_frequency_cm-1": 982, "lines": [{"frequency_cm-1": 38, "symmetry": "Au", "relative_intensity": 0, "raman_active": false, "kinetic_energy": "Br 71%"}, {"frequency_cm-1": 45, "symmetry": "Ag", "relative_intensity": null, "raman_active": true, "kinetic_energy": "Br 73%, Er 17%"}, {"frequency_cm-1": 48, "symmetry": "Ag", "relative_intensity": null, "raman_active": true, "kinetic_energy": "Er 44%, Br 24%, Mo 19%"}, {"frequency_cm-1": 55, "symmetry": "Ag", "relative_intensity": null, "raman_active": true, "kinetic_energy": "Er 39%, Br 34%, Mo 17%"}, {"frequency_cm-1": 60, "symmetry": "Au", "relative_intensity": 0, "raman_active": false, "kinetic_energy": "Br 57%, Er 20%"}, {"frequency_cm-1": 60, "symmetry": "Ag", "relative_intensity": null, "raman_active": true, "kinetic_energy": "Br 69%, Er 16%"}, {"frequency_cm-1": 69, "symmetry": "Ag", "relative_intensity": null, "raman_active": true, "kinetic_energy": "Er 58%, Mo 20%"}, {"frequency_cm-1": 73, "symmetry": "Au", "relative_intensity": 0, "raman_active": false, "kinetic_energy": "Br 60%, Er 31%"}, {"frequency_cm-1": 81, "symmetry": "Ag", "relative_intensity": null, "raman_active": true, "kinetic_energy": "Er 50%, Br 36%"}, {"frequency_cm-1": 82, "symmetry": "Au", "relative_intensity": 0, "raman_active": false, "kinetic_energy": "Br 40%, Er 36%"}, {"frequency_cm-1": 89, "symmetry": "Au", "relative_intensity": 0, "raman_active": false, "kinetic_energy": "Er 34%, Br 33%, Mo 22%"}, {"frequency_cm-1": 96, "symmetry": "Ag", "relative_intensity": null, "raman_active": true, "kinetic_energy": "Er 49%, Br 23%, Mo 16%"}, {"frequency_cm-1": 103, "symmetry": "Au", "relative_intensity": 0, "raman_active": false, "kinetic_energy": "Br 34%, Er 32%, O 19%"}, {"frequency_cm-1": 104, "symmetry": "Ag", "relative_intensity": null, "raman_active": true, "kinetic_energy": "Er 32%, Mo 25%, O 24%"}, {"frequency_cm-1": 105, "symmetry": "Au", "relative_intensity": 2, "raman_active": false, "kinetic_energy": "O 37%, Er 23%, Br 20%"}, {"frequency_cm-1": 113, "symmetry": "Au", "relative_intensity": 0, "raman_active": false, "kinetic_energy": "Br 33%, O 30%, Er 23%"}, {"frequency_cm-1": 113, "symmetry": "Ag", "relative_intensity": null, "raman_active": true, "kinetic_energy": "O 47%, Mo 24%, Br 21%"}, {"frequency_cm-1": 114, "symmetry": "Ag", "relative_intensity": null, "raman_active": true, "kinetic_energy": "Br 37%, O 25%, Mo 23%"}, {"frequency_cm-1": 120, "symmetry": "Ag", "relative_intensity": null, "raman_active": true, "kinetic_energy": "Br 39%, O 36%, Mo 16%"}, {"frequency_cm-1": 127, "symmetry": "Au", "relative_intensity": 6, "raman_active": false, "kinetic_energy": "Er 32%, Br 30%, O 27%"}, {"frequency_cm-1": 128, "symmetry": "Ag", "relative_intensity": null, "raman_active": true, "kinetic_energy": "Er 40%, O 29%, Mo 20%"}, {"frequency_cm-1": 130, "symmetry": "Ag", "relative_intensity": null, "raman_active": true, "kinetic_energy": "O 38%, Br 28%, Er 20%"}, {"frequency_cm-1": 132, "symmetry": "Au", "relative_intensity": 0, "raman_active": false, "kinetic_energy": "O 35%, Mo 27%, Br 24%"}, {"frequency_cm-1": 136, "symmetry": "Au", "relative_intensity": 11, "raman_active": false, "kinetic_energy": "Er 44%, Br 29%, O 19%"}, {"frequency_cm-1": 144, "symmetry": "Au", "relative_intensity": 4, "raman_active": false, "kinetic_energy": "Br 44%, O 26%, Er 20%"}, {"frequency_cm-1": 144, "symmetry": "Ag", "relative_intensity": null, "raman_active": true, "kinetic_energy": "Er 36%, O 31%, Br 29%"}, {"frequency_cm-1": 145, "symmetry": "Ag", "relative_intensity": null, "raman_active": true, "kinetic_energy": "Br 34%, O 26%, Mo 26%"}, {"frequency_cm-1": 150, "symmetry": "Ag", "relative_intensity": null, "raman_active": true, "kinetic_energy": "O 46%, Mo 22%, Br 17%"}, {"frequency_cm-1": 159, "symmetry": "Au", "relative_intensity": 0, "raman_active": false, "kinetic_energy": "Br 36%, Mo 31%, O 22%"}, {"frequency_cm-1": 164, "symmetry": "Ag", "relative_intensity": null, "raman_active": true, "kinetic_energy": "Br 65%, Er 16%"}, {"frequency_cm-1": 173, "symmetry": "Ag", "relative_intensity": null, "raman_active": true, "kinetic_energy": "O 33%, Er 31%, Mo 26%"}, {"frequency_cm-1": 173, "symmetry": "Au", "relative_intensity": 4, "raman_active": false, "kinetic_energy": "O 54%, Er 28%, Mo 17%"}, {"frequency_cm-1": 178, "symmetry": "Au", "relative_intensity": 9, "raman_active": false, "kinetic_energy": "Er 37%, Mo 32%, O 26%"}, {"frequency_cm-1": 182, "symmetry": "Au", "relative_intensity": 1, "raman_active": false, "kinetic_energy": "O 50%, Er 27%, Mo 18%"}, {"frequency_cm-1": 189, "symmetry": "Ag", "relative_intensity": null, "raman_active": true, "kinetic_energy": "O 44%, Mo 29%, Er 23%"}, {"frequency_cm-1": 197, "symmetry": "Ag", "relative_intensity": null, "raman_active": true, "kinetic_energy": "O 61%, Mo 21%, Er 16%"}, {"frequency_cm-1": 199, "symmetry": "Au", "relative_intensity": 5, "raman_active": false, "kinetic_energy": "O 62%, Mo 22%"}, {"frequency_cm-1": 216, "symmetry": "Au", "relative_intensity": 1, "raman_active": false, "kinetic_energy": "O 88%", "motion": "turns MoO₄ groups"}, {"frequency_cm-1": 225, "symmetry": "Ag", "relative_intensity": null, "raman_active": true, "kinetic_energy": "O 75%", "motion": "turns MoO₄ groups"}, {"frequency_cm-1": 227, "symmetry": "Ag", "relative_intensity": null, "raman_active": true, "kinetic_energy": "O 73%, Mo 16%", "motion": "turns MoO₄ groups"}, {"frequency_cm-1": 232, "symmetry": "Au", "relative_intensity": 4, "raman_active": false, "kinetic_energy": "O 73%", "motion": "turns MoO₄ groups"}, {"frequency_cm-1": 236, "symmetry": "Ag", "relative_intensity": null, "raman_active": true, "kinetic_energy": "O 72%, Mo 22%", "motion": "turns MoO₄ groups"}, {"frequency_cm-1": 236, "symmetry": "Au", "relative_intensity": 0, "raman_active": false, "kinetic_energy": "O 91%", "motion": "turns MoO₄ groups"}, {"frequency_cm-1": 242, "symmetry": "Ag", "relative_intensity": null, "raman_active": true, "kinetic_energy": "O 64%, Mo 18%, Er 17%"}, {"frequency_cm-1": 249, "symmetry": "Au", "relative_intensity": 1, "raman_active": false, "kinetic_energy": "O 69%, Er 16%", "motion": "turns MoO₄ groups"}, {"frequency_cm-1": 279, "symmetry": "Au", "relative_intensity": 1, "raman_active": false, "kinetic_energy": "O 83%, Mo 16%", "motion": "bends MoO₄ groups"}, {"frequency_cm-1": 281, "symmetry": "Ag", "relative_intensity": null, "raman_active": true, "kinetic_energy": "O 94%", "motion": "bends MoO₄ groups"}, {"frequency_cm-1": 294, "symmetry": "Au", "relative_intensity": 0, "raman_active": false, "kinetic_energy": "O 90%", "motion": "bends MoO₄ groups"}, {"frequency_cm-1": 294, "symmetry": "Ag", "relative_intensity": null, "raman_active": true, "kinetic_energy": "O 90%", "motion": "bends MoO₄ groups"}, {"frequency_cm-1": 300, "symmetry": "Au", "relative_intensity": 1, "raman_active": false, "kinetic_energy": "O 89%", "motion": "bends MoO₄ groups"}, {"frequency_cm-1": 319, "symmetry": "Ag", "relative_intensity": null, "raman_active": true, "kinetic_energy": "O 93%", "motion": "bends MoO₄ groups"}, {"frequency_cm-1": 320, "symmetry": "Au", "relative_intensity": 0, "raman_active": false, "kinetic_energy": "O 88%", "motion": "bends MoO₄ groups"}, {"frequency_cm-1": 325, "symmetry": "Ag", "relative_intensity": null, "raman_active": true, "kinetic_energy": "O 95%", "motion": "bends MoO₄ groups"}, {"frequency_cm-1": 326, "symmetry": "Au", "relative_intensity": 4, "raman_active": false, "kinetic_energy": "O 90%", "motion": "bends MoO₄ groups"}, {"frequency_cm-1": 336, "symmetry": "Au", "relative_intensity": 2, "raman_active": false, "kinetic_energy": "O 98%", "motion": "bends MoO₄ groups"}, {"frequency_cm-1": 336, "symmetry": "Ag", "relative_intensity": null, "raman_active": true, "kinetic_energy": "O 90%", "motion": "bends MoO₄ groups"}, {"frequency_cm-1": 339, "symmetry": "Ag", "relative_intensity": null, "raman_active": true, "kinetic_energy": "O 90%", "motion": "bends MoO₄ groups"}, {"frequency_cm-1": 343, "symmetry": "Au", "relative_intensity": 0, "raman_active": false, "kinetic_energy": "O 88%", "motion": "bends MoO₄ groups"}, {"frequency_cm-1": 352, "symmetry": "Ag", "relative_intensity": null, "raman_active": true, "kinetic_energy": "O 93%", "motion": "bends MoO₄ groups"}, {"frequency_cm-1": 356, "symmetry": "Au", "relative_intensity": 3, "raman_active": false, "kinetic_energy": "O 89%", "motion": "bends MoO₄ groups"}, {"frequency_cm-1": 376, "symmetry": "Ag", "relative_intensity": null, "raman_active": true, "kinetic_energy": "O 96%", "motion": "bends MoO₄ groups"}, {"frequency_cm-1": 395, "symmetry": "Ag", "relative_intensity": null, "raman_active": true, "kinetic_energy": "O 91%", "motion": "bends MoO₄ groups"}, {"frequency_cm-1": 401, "symmetry": "Au", "relative_intensity": 0, "raman_active": false, "kinetic_energy": "O 94%", "motion": "bends MoO₄ groups"}, {"frequency_cm-1": 419, "symmetry": "Au", "relative_intensity": 15, "raman_active": false, "kinetic_energy": "O 87%", "motion": "bends MoO₄ groups"}, {"frequency_cm-1": 428, "symmetry": "Ag", "relative_intensity": null, "raman_active": true, "kinetic_energy": "O 87%", "motion": "bends MoO₄ groups"}, {"frequency_cm-1": 728, "symmetry": "Au", "relative_intensity": 100, "raman_active": false, "kinetic_energy": "O 79%, Mo 21%", "motion": "stretches Mo–O antisymmetrically"}, {"frequency_cm-1": 733, "symmetry": "Ag", "relative_intensity": null, "raman_active": true, "kinetic_energy": "O 79%, Mo 20%", "motion": "stretches Mo–O antisymmetrically"}, {"frequency_cm-1": 777, "symmetry": "Ag", "relative_intensity": null, "raman_active": true, "kinetic_energy": "O 82%, Mo 18%", "motion": "stretches Mo–O antisymmetrically"}, {"frequency_cm-1": 783, "symmetry": "Au", "relative_intensity": 8, "raman_active": false, "kinetic_energy": "O 82%, Mo 18%", "motion": "stretches Mo–O antisymmetrically"}, {"frequency_cm-1": 828, "symmetry": "Ag", "relative_intensity": null, "raman_active": true, "kinetic_energy": "O 80%, Mo 20%", "motion": "stretches Mo–O antisymmetrically"}, {"frequency_cm-1": 842, "symmetry": "Au", "relative_intensity": 90, "raman_active": false, "kinetic_energy": "O 81%, Mo 19%", "motion": "stretches Mo–O antisymmetrically"}, {"frequency_cm-1": 850, "symmetry": "Ag", "relative_intensity": null, "raman_active": true, "kinetic_energy": "O 80%, Mo 20%", "motion": "stretches Mo–O antisymmetrically"}, {"frequency_cm-1": 856, "symmetry": "Au", "relative_intensity": 4, "raman_active": false, "kinetic_energy": "O 80%, Mo 20%", "motion": "stretches Mo–O antisymmetrically"}, {"frequency_cm-1": 859, "symmetry": "Ag", "relative_intensity": null, "raman_active": true, "kinetic_energy": "O 80%, Mo 20%", "motion": "stretches Mo–O antisymmetrically"}, {"frequency_cm-1": 877, "symmetry": "Au", "relative_intensity": 96, "raman_active": false, "kinetic_energy": "O 82%, Mo 18%", "motion": "stretches Mo–O antisymmetrically"}, {"frequency_cm-1": 896, "symmetry": "Ag", "relative_intensity": null, "raman_active": true, "kinetic_energy": "O 83%, Mo 17%", "motion": "stretches Mo–O antisymmetrically"}, {"frequency_cm-1": 943, "symmetry": "Au", "relative_intensity": 5, "raman_active": false, "kinetic_energy": "O 84%, Mo 16%", "motion": "stretches Mo–O antisymmetrically"}, {"frequency_cm-1": 956, "symmetry": "Au", "relative_intensity": 6, "raman_active": false, "kinetic_energy": "O 98%", "motion": "stretches Mo–O symmetrically"}, {"frequency_cm-1": 957, "symmetry": "Ag", "relative_intensity": null, "raman_active": true, "kinetic_energy": "O 98%", "motion": "stretches Mo–O symmetrically"}, {"frequency_cm-1": 958, "symmetry": "Au", "relative_intensity": 6, "raman_active": false, "kinetic_energy": "O 99%", "motion": "stretches Mo–O symmetrically"}, {"frequency_cm-1": 967, "symmetry": "Ag", "relative_intensity": null, "raman_active": true, "kinetic_energy": "O 99%", "motion": "stretches Mo–O symmetrically"}]}, "ground_state": {"method": "r²SCAN", "program": "our DFT code", "energy_above_hull_meV_per_atom": 0, "magnetic_order_without_4f_moments": "none"}, "notes_on_the_results": {"notes": ["The second strongest line, at 877 cm⁻¹, is 96% as strong as the strongest, so a small error could make them change places.", "The Born charges, as means over directions and each element's atoms, are 4.64 for Er, 4.58 for Mo, −2.02 for O and −1.16 for Br. A line's dipole needn't follow from the mean Born charges, since their principal values run from −4.42 to −0.72 for O and from −1.84 to −0.72 for Br.", "The remaining notes are on the crystal's structure and ground state.", "Learned potentials relaxed some other structures of this formula and put them higher, and DFT didn't calculate them, so one may still be lower."]}, "run_times": {"this_property": ["Our DFT code, r²SCAN DFPT Γ-point phonons, permittivity and Born charges with their ground state (28 atoms, 40 k-points, 96-point k-mesh for the field's response in a reduced basis): 81 min on 16 vCPUs (Intel Xeon)."]}}